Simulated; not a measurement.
{"material": "amorphous Hf₅₀Mg₅₀ oxide", "nominal_atomic_percent": {"Hf": 20.0, "Mg": 20.0, "O": 60.0}, "how_its_cells_were_made": "The learned potential PET-MAD-S 1.6 cooled 6 melts of about 100 atoms (starting temperature 3900 to 4300 K) at 87 to 270 K/ps, with its pressure corrected to DFT's, to 45% of their starting temperature, and then to 300 K in a few ps. VASP, in r²SCAN+rVV10 without spin, then relaxed each glass's atoms and volume at 0 K. Springs kept the hot anions from pairing. So fast a quench leaves more disorder than a real glass has, and the composition may really crystallise or unmix.", "cell": "Number 5 of 6. One cell's values scatter about the glass's.", "atoms_in_the_cell": {"Hf": 20, "Mg": 20, "O": 60}, "structure": {"method": "A learned potential's quench, last relaxed in r²SCAN+rVV10 by our DFT code.", "cubic_cell_side_angstrom": 10.566, "positions_angstrom": {"Hf": [[2.28, 4.68, 7.74], [5.04, 4.67, 5.89], [1.44, 9.7, 6.23], [0.33, 8.8, 0.24], [8.48, 2.82, 2.53], [5.53, 2.18, 1.72], [3.09, 8.6, 9.22], [10.43, 4.21, 5.3], [4.48, 3.06, 9.13], [9.56, 4.11, 10.11], [2.87, 0.75, 0.49], [5.36, 8.86, 1.61], [8.69, 9.46, 7.43], [8.46, 8.9, 2.44], [7.64, 2.17, 7.35], [2.17, 7.38, 2.91], [1.12, 1.58, 8.14], [5.44, 7.58, 7.61], [8.9, 0.83, 10.44], [9.99, 7.62, 4.89]], "Mg": [[0.65, 3.09, 2.28], [9.52, 5.83, 2.25], [4.44, 5.67, 0.3], [0.57, 0.16, 2.9], [6.42, 5.25, 2.37], [2.58, 6.96, 5.89], [3.26, 4.5, 3.2], [5.64, 2.05, 4.86], [4.48, 0.43, 7.08], [7.13, 5.1, 8.73], [6.55, 9.6, 5.15], [5.01, 7.19, 3.97], [8.15, 7.82, 10.02], [10.14, 6.3, 7.75], [5.99, 0.1, 9.46], [7.46, 6.47, 5.41], [3.65, 10.39, 3.88], [9.45, 0.98, 5.19], [2.41, 2.33, 5.15], [1.62, 5.57, 0.03]], "O": [[5.59, 6.9, 1.71], [1.3, 3.05, 6.76], [2.78, 6.01, 1.58], [9.74, 9.51, 3.95], [3.92, 8.6, 3.11], [9.72, 10.26, 1.34], [8.06, 3.42, 8.82], [0.22, 4.75, 1.06], [8.11, 8.36, 5.79], [4.97, 0.32, 5.23], [1.47, 3.67, 4.01], [6.62, 9.34, 3.18], [1.46, 9.04, 1.91], [1.88, 0.39, 4.58], [10.4, 8.27, 6.91], [0.41, 6.54, 3.43], [1.5, 7.44, 9.89], [8.42, 7.15, 3.48], [10.1, 1.95, 9.22], [1.65, 10.18, 9.79], [6.43, 3.26, 6.18], [5.64, 1.67, 8.09], [5.67, 4.44, 9.79], [4.76, 1.54, 10.5], [2.56, 0.55, 7.14], [3.84, 3.44, 7.25], [10.45, 0.29, 6.9], [7.82, 0.5, 8.72], [3.82, 5.96, 7.0], [8.01, 4.56, 1.4], [7.1, 9.22, 0.57], [9.24, 2.78, 6.11], [6.72, 2.34, 3.34], [3.09, 4.7, 9.6], [9.28, 5.85, 5.89], [6.07, 5.56, 4.32], [9.51, 9.33, 9.41], [4.12, 3.29, 4.61], [2.53, 2.12, 9.5], [1.14, 5.7, 6.4], [1.53, 8.26, 4.82], [4.8, 4.04, 1.86], [9.66, 2.49, 0.93], [4.32, 0.73, 2.28], [8.76, 6.0, 9.34], [7.23, 8.26, 8.31], [9.87, 1.67, 3.44], [6.44, 5.84, 7.08], [9.39, 4.27, 3.59], [7.3, 1.56, 0.91], [9.41, 7.61, 1.06], [1.68, 1.49, 1.79], [4.0, 9.54, 0.28], [3.34, 6.19, 4.25], [5.39, 8.05, 5.69], [0.51, 4.79, 8.88], [7.79, 0.38, 6.13], [4.46, 7.17, 9.44], [2.64, 8.42, 7.26], [4.82, 9.53, 8.29]]}}, "density": {"method": "The volume that VASP's r²SCAN+rVV10 gave after the learned potential's quench.", "known_error": "It was 4% from the measured density (root mean square) in 45 oxide glasses and dense films.", "g_per_cm3": 7.06}, "thermal_conductivity": {"method": "Calculated by the harmonic theory of Allen and Feldman, in r²SCAN+rVV10 without spin, by our plane-wave PAW DFT code. That relaxed the cell's atoms again at its volume, to 0.003 eV/Å, and found its force constants by perturbation theory, at 500 eV and Γ. They were interpolated to 4×4×4 wavevectors, with the long-ranged forces of the Born charges. A mode's diffusivity sums its couplings to the others by the heat flux, and we gave that sum's delta function a Gaussian's standard deviation of 1.2 meV, which is four spacings of the lower half of the modes. The modes have Bose–Einstein statistics, and the structure is frozen at every temperature. Anharmonicity, the long free paths of sound waves, any electrons' heat and a film's interfaces are left out.", "known_error": "It usually reads low, and it failed its check on films. For about 55 bulk oxide glasses at room temperature, it gave a median 0.8 of the measured value, and 0.65 to 1.1 for eight in ten. About a quarter of those were measured as diffusivities, which we multiplied by our own heat capacities. For 19 oxide and nitride films the median was 0.8 too, but that range was 0.5 to 1.6, and it predicted the changes between one laboratory's films no better than assuming none. In–Zn and In–Ga–Zn oxides read 0.45 to 0.75, and no oxide of Hf or Zr could be checked. Other temperatures are nearly unchecked, and the cold values can be much lower still, as Si₃N₄'s was at 100 K.", "at_300_k_w_per_m_k": 0.888, "along_x_y_and_z_at_300_k_w_per_m_k": [0.969, 0.829, 0.865], "by_temperature_w_per_m_k": {"100 K": 0.395, "150 K": 0.578, "200 K": 0.718, "250 K": 0.817, "300 K": 0.888, "400 K": 0.974, "500 K": 1.02, "600 K": 1.05}}, "dielectric_response": {"method": "Perturbation theory in r²SCAN+rVV10 by our DFT code, on a shifted 2×2×2 mesh, with the ions' part from the harmonic modes at Γ. One soft mode can dominate that part in a cell.", "known_error": "These weren't themselves checked against measurements. In 356 oxide cells both constants were a median 2% above those of a method in VASP, whose static constant erred by about 25% against measured oxides. That one was 1.6 to 1.8 times too high for five of nine films with much La or Zr, and only 0.4 to 0.6 of the four highest measured constants, those of Nb₂O₅, SrTa₂O₆, LaLuO₃ and a bismuth borate.", "electronic_dielectric_constant": 3.76, "static_dielectric_constant": 16.2, "mean_born_charges_e": {"Hf": 4.68, "Mg": 2.1, "O": -2.26}}, "notes_on_the_results": {"remarks": ["2 of the 6 melts showed Bragg peaks at first, and ended amorphous only when cooled again, faster."]}, "run_times": ["r²SCAN+rVV10 relaxation, perturbation theory with a field and Allen–Feldman sums in our DFT code (100 atoms): 629 s on 16 vCPUs (AMD EPYC)."]}